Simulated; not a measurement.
{"fragment": "CH3N(CH3)CH2CHCH2", "formula": "C5H11N", "face": "θ-CuAl₂(001)", "about": "Part of a network of reactions for the thermal atomic layer deposition of CuAl2 on itself. The slab was cut from the crystal at rev-vdW-DF2's lattice (a = 6.044, c = 4.870 Å), and is 7.1 Å thick, with its lowest 55% of atoms held and Al outermost. In rev-vdW-DF2 it had the lowest surface energy of 29 endings of 9 low-index faces that aren't polar, each in its smallest cell, at chemical potentials midway between those of the film's equilibria with its two neighbouring solids. In rev-vdW-DF2's tests of this slab with Cl, CO and an adatom, a finer k-mesh than the energies' moved an energy of adsorption by up to 0.07 eV (5.8%), a wider cell (where the site was the same) by 0.02 eV (1.8%), and more held layers by 0.10 eV (8.0%), where the percentages are of those energies' mean size. The film is taken to be this form of the crystal, though it may grow in another, or be amorphous.", "method": "Plane-wave PAW DFT. rev-vdW-DF2 made the structures and vibrations, from starts that learned potentials proposed, and r²SCAN+rVV10, optB88-vdW and RPBE are single points on those structures. optB88-vdW is close kin to rev-vdW-DF2, so their agreement shows little, and RPBE has no dispersion, so it binds large fragments too weakly. A star marks what is adsorbed. Each fragment is alone in its cell on a clean face, where a film that grows is crowded and rough. Energies are electronic, with no zero-point energy unless they say so. The slab is Al64Cu24, with its lowest 48 atoms held, in a cell of 1.46 nm² by 25 Å, with a dipole correction. Its k-mesh is 3×3 for structures and 3×3 for energies, which are extrapolated from a Gaussian smearing of 0.2 eV. Each energy had a search for lower electronic states. rev-vdW-DF2's also tested for a magnet, and the other methods have spin only where it found one. Free molecules and solids were relaxed in rev-vdW-DF2 too, in cells and meshes of their own, and each method has one cutoff for them and the slab. Atoms count as bonded within 1.22 times the sum of their covalent radii plus 0.1 Å, and hollows of different stacking aren't told apart. Wavenumbers are with the slab held still, so by the reduced mass the stretch of a bond to one of its atoms is too low, by up to about half where that atom is much the lighter.", "search": "The learned potential PET-MAD relaxed 112 starts, which were made by docking it at random sites. It then tried 96 changes to the lowest. Another learned potential relaxed 144 more starts. DFT relaxed 4 of the proposed structures.", "known_errors": ["Against 9 binding energies of H, O and small molecules on Ru, Rh and Ir, derived from measurements, the mean absolute error was 0.33 eV (29% of the mean size) in rev-vdW-DF2, 0.49 (43%) in r²SCAN+rVV10, 0.33 (29%) in optB88-vdW and 0.29 (25%) in RPBE. In rev-vdW-DF2, all of them were too strong. RPBE's error is mostly that of NH₃ and two alkanes, which it binds too weakly or not at all. In rev-vdW-DF2, 7 differences between them of over 0.2 eV (0.61 on average) were 25% off, and 100% had the right sign. So rev-vdW-DF2 missed our pass mark (0.2 eV and 25%, with differences under 50% off and 85% right in sign). Trends between faces are barely tested. No measured case had a halogen, a precursor or a large ligand, or was on Mo or a compound.", "A random 75 early fragments were searched again, about three times as hard and from another seed. In rev-vdW-DF2 that found a state over 0.1 eV lower (3% of a mean formation energy) in 6 of them, by at most 0.8 eV. The larger ones among them had had about 50 to 65 starts on PET-MAD, where later ones have 112."], "adsorption_energy_eV": {"reaction": "CH3N(CH3)CH2CHCH2(g) → CH3N(CH3)CH2CHCH2*", "rev-vdW-DF2": -1.93, "r²SCAN+rVV10": -2.05, "optB88-vdW": -2.04, "RPBE": -0.76, "range": "1.29 eV, 76% of their mean size (0.12 eV without RPBE)", "signs": "agree"}, "formation_energy_eV": {"reaction": "5 CH4(g) + NH3(g) → CH3N(CH3)CH2CHCH2* + 6 H2(g)", "rev-vdW-DF2": 3.41, "r²SCAN+rVV10": 3.96, "optB88-vdW": 3.26, "RPBE": 5.41, "range": "2.15 eV, 54% of their mean size (0.70 eV without RPBE)", "signs": "agree"}, "desorption": {"about": "Whole, by detailed balance with an ideal gas, assuming that every collision sticks with no barrier, on 15 sites a nm². It may react sooner. The adsorbate's atoms vibrate harmonically on a rigid slab, with imaginary modes and those under 50 cm⁻¹ raised to that, which understates the entropy of what is loosely bound.", "°C": [200, 300, 400], "rev-vdW-DF2_zero_point_change_on_adsorbing_eV": 0.04, "free_energy_of_adsorption_at_10_Pa_eV": {"rev-vdW-DF2": [-0.41, -0.1, 0.21], "r²SCAN+rVV10": [-0.52, -0.21, 0.09], "optB88-vdW": [-0.51, -0.2, 0.11]}, "log10_rate_constant_per_s": {"rev-vdW-DF2": [-0.4, 3.0, 5.4], "r²SCAN+rVV10": [-1.6, 2.0, 4.6], "optB88-vdW": [-1.5, 2.1, 4.7], "range": [1.2, 1.0, 0.8]}, "unbound_at_this_structure_or_too_weakly_bound_for_a_rate_in": ["RPBE"]}, "in_rev-vdW-DF2": {"bonded": "C to 1 Al (×2); N to 1 Al", "bonds_to_the_slab_Å": {"C1–Al(s)": [2.05], "C4–Al(s)": [2.05], "N9–Al(s)": [2.14]}, "own_bonds_Å": {"C1–C4": 1.55, "C4–C6": 1.52, "C6–N9": 1.51, "N9–C10": 1.48, "N9–C14": 1.49}, "bader_charge_e": -1.45, "bader_charges_e": {"C1": -0.62, "C4": -0.56, "C6": 0.27, "N9": -1.12, "C10": 0.28, "C14": 0.27}, "work_function_eV": {"clean": 4.06, "with_it": 3.46}, "largest_move_of_a_slab_atom_Å": 0.62, "wavenumbers_cm-1": "69 104 131 179 196 209 263 278 316 358 400 425 463 499 503 588 813 873 909 934 983 996 1014 1071 1074 1103 1156 1166 1211 1239 1277 1331 1379 1380 1401 1416 1427 1432 1444 1449 2839 2876 2883 2907 2916 2921 2947 2996 2997 3023 3035", "poses_and_their_eV_above_it_on_the_structures_mesh": [["C to 1 Al (×2); N to 1 Al", 0.0], ["C to 1 Al (×2); N to 1 Al", 0.06], ["C to 1 Al (×2); N to 1 Al", 0.18], ["C to 1 Al; C to 2 Al; N to 1 Al", 0.3]], "structure_Å": "C1 0.00 0.00 2.28; H2 -0.11 1.05 2.59; H3 0.66 -0.48 3.03; C4 -1.39 -0.68 2.22; H5 -2.11 -0.13 2.85; C6 -1.26 -2.11 2.74; H7 -0.34 -2.56 2.33; H8 -1.14 -2.11 3.85; N9 -2.37 -3.07 2.42; C10 -3.65 -2.57 3.00; H11 -3.92 -1.61 2.54; H12 -4.44 -3.30 2.80; H13 -3.53 -2.44 4.09; C14 -2.04 -4.37 3.04; H15 -1.10 -4.75 2.62; H16 -2.84 -5.10 2.83; H17 -1.93 -4.25 4.14; Al(s) 0.96 0.18 0.47; Al(s) -1.96 -0.54 0.26; Al(s) -2.65 -3.44 0.33"}, "run_times": ["a search for a fragment's poses with the learned potential PET-MAD (105 atoms): 617 s on 16 vCPUs (AMD EPYC).", "relaxations with a learned potential, and not DFT (105 atoms): 27 s on one shared H100.", "rev-vdW-DF2 relaxation of a slab, 5 runs (88 to 105 atoms): 45 to 216 s each on 16 vCPUs (AMD EPYC, Intel Xeon).", "rev-vdW-DF2 single point on a slab, with a search for lower electronic states, 3 runs (88 to 105 atoms): 29 to 318 s each on 16 vCPUs (AMD EPYC).", "r²SCAN+rVV10 single point on a slab, with a search for lower electronic states, 2 runs (88 to 105 atoms): 112 to 133 s each on 16 vCPUs (AMD EPYC).", "optB88-vdW single point on a slab, with a search for lower electronic states, 2 runs (88 to 105 atoms): 32 to 144 s each on 16 vCPUs (AMD EPYC, Intel Xeon).", "RPBE single point on a slab, with a search for lower electronic states, 2 runs (88 to 105 atoms): 34 to 40 s each on 16 vCPUs (AMD EPYC).", "rev-vdW-DF2 force constants of an adsorbate by finite differences in the DFT code, 3 runs (105 atoms): 872 to 1,912 s each on 16 vCPUs (AMD EPYC, Intel Xeon)."]}